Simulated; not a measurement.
{"formula": "Mg2CoCr3S8", "space_group": "R-3m", "property": "surface energy and band edges", "of": {"face": "(0 1 -1 2)", "termination": "half a plane of Cr, with 2 S at 0.16 Å beneath it as cut"}, "method": {"name": "r²SCAN on a slab, with HSE06 for the band edges that are marked so", "program": "dft", "known_error": "Magnets with a gap are untested, and on ten faces of other crystals ionisation energies were on average 0.8 eV too low in r²SCAN and 0.4 eV off in HSE06, and up to 1.7 and 1.1 too low."}, "notes": ["Those differ slightly, which adds to the error of any difference between the runs, and can by itself fail a check.", "The slab was started in the crystal's magnetic order, and no other was tried at the face.", "The band edges are the crystal's own, and leave out the face's states in the gap.", "The moments are sizes, for each element's outermost atoms, however deep those lie. Each is within a sphere whose radius is about 0.4 of its atom's shortest bond, so a change in that bond at the face changes the value by that alone.", "The cut leaves half of one plane on each side, and a face that ends in a whole plane can have very different values.", "The cut breaks 11.8 Cr–S (2.40 to 2.42 Å) and 7.9 Mg–S (2.39 to 2.43 Å) bonds per nm², for the two new faces together.", "The slab's atoms weren't shaken in DFT, so any distortion that orders the orbitals at the face may have been missed. In our tests with a U on six faces whose ions have a choice of orbitals, shaking lowered two surface energies, by 12 and 23%.", "The slab is bare and stoichiometric. A learned potential (PET-OMat) chose its cut and starting positions, from which r²SCAN relaxed it, with its middle held. A reconstruction may have been missed.", "The remaining notes are on the crystal's structure and ground state.", "r²SCAN can choose the wrong magnetic order, or give one to a crystal that really has none."], "caution": "Some of these results are doubtful; see the notes after them.", "structure": {"cell": {"a": 7.137, "c": 17.413}, "sites": [["Mg", "6c", 0, 0, 0.3748], ["Co", "3a", 0, 0, 0], ["Cr", "9d", 0.5, 0, 0.5], ["S", "6c", 0, 0, 0.2374], ["S", "18h", 0.146, 0.854, 0.0841]], "relaxed_in": "r²SCAN", "starting_structure": "a calculated one from the Materials Project", "slab": {"atoms": 112, "thickness_A": 20.2, "surface_cell": {"a": 7.14, "b": 14.24, "gamma": 90.0}}}, "values": {"surface_energy_J_per_m2": 1.35, "ionisation_energy_eV": 6.54, "electron_affinity_eV": 5.41, "ionisation_energy_hse06_eV": 6.76, "electron_affinity_hse06_eV": 4.78, "gap_at_face_eV": 0.5, "filled_surface_states_above_valence_top_eV": 0.62, "tensile_surface_stress_averaged_over_directions_N_per_m": 1.4, "outer_atoms_move_out_from_slab_middle_A": {"Cr": -0.68}, "moment_within_spheres_of_topmost_atoms_μB": {"Cr": 2.09}, "their_moment_within_spheres_in_the_crystal_μB": {"Cr": 2.76}}, "ground_state": {"method": "r²SCAN", "program": "dft", "energy_above_hull_meV_per_atom": 37, "magnetic_order": "antiferromagnetic"}, "notes_on_the_results": {"notes": ["Relaxing forms new Mg–S bonds of 2.45 Å in place of severed ones.", "It moves S atoms by up to 2.1 Å, so the values are of a face that has rearranged, and may no longer end as it was cut.", "The band edges in HSE06 rest on its gap for the crystal, of 1.98 eV. If this gap lies between the filled and the empty d levels of Co, HSE06 may overstate it, since in pyrite it sets such levels over 1 eV farther apart than GW does (Zhang and Jiang, 2021, Front. Chem. 9, 747972).", "Another cut of this face, which the learned potential puts about as low or lower, wasn't calculated to the end or failed a check.", "The remaining notes are on the crystal's structure and ground state.", "Without a U, the gap in r²SCAN of a compound with moments on an open d shell can be several times too narrow."]}, "run_times": {"this_property": ["The learned potential PET-OMat, first guess at the structure, which DFT may not use (28 atoms): 13 s on 4 vCPUs (AMD EPYC).", "The learned potential PET-OMat, screening and relaxations of candidate slabs, 4 runs: from 80 s (at most 96 atoms, 1 face) to 10 min (at most 200 atoms, 6 faces) on 16 vCPUs (AMD EPYC), summing to 18 min.", "r²SCAN single point, 23 runs (spin-polarised): from 51 s (28 atoms, 56 k-points) to 32 min (112 atoms, 32 k-points, cell with vacuum) on 16 vCPUs (Intel Xeon), summing to 2.8 h.", "r²SCAN single point, 3 runs (28 atoms, spin-polarised): from 41 s (3×3×3 k-mesh) to 93 s (30 k-points) on 4 vCPUs (Intel Xeon), summing to 3.8 min.", "r²SCAN single point (28 atoms, 416 k-points, spin-polarised): 9 s on one H100 GPU.", "r²SCAN single point (56 atoms, 64 k-points, spin-polarised, cell with vacuum): 14 min on 16 vCPUs (Intel Xeon).", "r²SCAN relaxation in a fixed cell, 10 runs (spin-polarised, cell with vacuum): from 3.1 min (56 atoms, 6 k-points, 7 steps) to 16 min (84 atoms, 18 k-points, 5 steps) on 16 vCPUs (Intel Xeon), summing to 77 min.", "r²SCAN single point with band energies, 2 runs (112 atoms, bands at 14 k-points, spin-polarised, cell with vacuum): 12 min (8 k-points) and 20 min (12 k-points) on 16 vCPUs (Intel Xeon).", "r²SCAN single point with band energies (28 atoms, 16 k-points, bands at 1 k-point, spin-polarised): 33 s on 4 vCPUs (Intel Xeon).", "HSE06 single point with band energies (28 atoms, 16 k-points, bands at 2 k-points, spin-polarised): 1.9 min on 16 vCPUs (Intel Xeon).", "HSE06 single point, 3 runs (56 atoms, 6 k-points, spin-polarised, cell with vacuum): 16 to 25 min each on 16 vCPUs (Intel Xeon), summing to 57 min.", "HSE06 single point (84 atoms, 6 k-points, spin-polarised, cell with vacuum): 15 min on 32 vCPUs (Intel Xeon).", "Together these used 106 vCPU-hours and 9 s of an H100.", "These runs were for 7 cuts of its faces together."]}}